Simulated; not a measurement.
{"formula": "CuMgF4", "space_group": "I4/mcm", "property": "magnetic ordering temperature, exchange couplings and magnons", "method": {"name": "r²SCAN+U (U = 3 eV on Cu) fit to collinear orders' energies, with a classical Monte Carlo", "program": "The DFT code and UppASD 6.0.2", "known_error": "Our tests had too few crystals with such spins to give its error."}, "notes": ["The couplings are from the energies of collinear orders, with the relaxed crystal held. 14 runs were made, in cells of up to 24 atoms. The k-meshes have 48 to 75 points.", "The Curie–Weiss temperature is much rougher than an ordering temperature, and can have the wrong sign where couplings compete.", "With the same couplings, quantum spins S would have mean-field and Curie–Weiss temperatures (S + 1)/S times as large as these classical ones.", "With a U the couplings and magnons may still be too strong. Classical spins order too low, which can hide that in the temperature.", "The remaining notes are on the crystal's structure and ground state.", "In our tests on five chlorides and bromides, the gap in r²SCAN with a U was up to 1.5 eV too narrow. We have tested no fluoride, whose gap may be several eV too narrow.", "r²SCAN+U can choose the wrong magnetic order, or give one to a crystal that really has none."], "structure": {"cell": {"a": 5.01, "c": 9.922}, "sites": [["Cu", "4d", 0, 0.5, 0], ["Mg", "4a", 0, 0, 0.25], ["F", "16l", 0.1922, 0.6922, 0.134]], "relaxed_in": "r²SCAN+U (U = 3 eV on Cu)", "starting_structure": "a calculated one from the Materials Project"}, "values": {"neel_temperature_K": null}, "ground_state": {"method": "r²SCAN+U", "program": "dft", "energy_above_hull_meV_per_atom": 76, "magnetic_order": "antiferromagnetic"}, "notes_on_the_results": {"notes": ["Without a U, this fit gave KCuF₃ five times its measured temperature, so with spins on Cu none of the figures below is given as a value.", "They are fitted to E = −Σ J e·e over pairs of unit vectors, so a positive J favours parallel spins. There are 7 couplings, out to 7.1 Å, which take in those of longer bonds. The fit has no separate term for one bond within that reach, at 7.09 Å, so its coupling is either missing or taken in by others. The fit misses the energies by 0.00 meV per spin, where those energies span 1.7 meV per spin. The spins are Cu 1.0 μB, by the orders' net moments.", "The chief couplings in meV, each with the first atom's number of such neighbours and how their spins lie: Cu–Cu +0.03 (4 at 3.54 Å, parallel), 0.00 (2 at 4.96 Å, opposed), 0.00 (4 at 5.01 Å, parallel), −0.39 (4 at 6.10 Å, opposed), 0.00 (4 at 6.10 Å, opposed), 0.00 (8 at 7.05 Å, opposed), 0.00 (2 at 7.09 Å, parallel).", "All of one atom's couplings add up to: Cu +1.68 meV. In such a sum each counts as positive where it favours this order. In the model, parallel spins lie 1.6 meV per spin above this order, with the structure held.", "In the model this order is stable against every small turn, so no spiral, canting or other order lies lower.", "In a classical Monte Carlo (UppASD) it orders at 4.3 K, against 6.5 K in mean field. The Curie–Weiss temperature is −5.6 K for these classical spins.", "Magnons, by UppASD's linear spin-wave theory without anisotropy: their band is 3.6 meV wide, and long waves travel at 2.4 km/s in the fastest direction and 1.2 in the slowest."]}, "run_times": {"this_property": ["r²SCAN+U single point, 11 runs (spin-polarised): from 14 s (12 atoms, 75 k-points) to 81 s (24 atoms, 48 k-points) on 4 vCPUs (Intel Xeon), summing to 7.8 min.", "r²SCAN+U single point, 3 runs (24 atoms, 50 k-points, spin-polarised): 21 to 29 s each on 16 vCPUs (Intel Xeon), summing to 74 s.", "UppASD, classical Heisenberg Monte Carlo temperature scan with the model's ground state and spin waves (4 spins and 56 couplings per cell, supercells of some thousands of spins): 19 s on 16 vCPUs (AMD EPYC).", "Together these used 56 vCPU-minutes."]}}